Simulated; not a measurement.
{"property": "binding of a point defect to a dislocation", "host": "ZnO", "host_structure": "wurtzite", "dislocation": "perfect basal screw dislocation", "burgers_vector": "1/3⟨11-20⟩, 3.24 Å long", "line": "⟨11-20⟩", "form": "shuffle set, in the middle of a six-membered ring (rings as seen along the line)", "defect": "interstitial Na", "series": ["Interstitials at the perfect basal screw dislocation (shuffle set) in ZnO, by defect", "Interstitial Na at the dislocations of ZnO, by dislocation"], "definition": "The defect's energy in the perfect crystal less that at its best place found at the core, each over the same cell without it, so that a positive value means attraction. The defect is defined by the atoms added and removed, and may take any shape. The main value has the Fermi level at the middle of each method's own gap, and on each side the charge that HSE06 makes stable there, among those found. The cores' own bands keep their filling.", "cell": "A periodic cell of 576 atoms, 12.9 Å long along the line, has two straight dislocations of opposite sign. Each lies 16 Å from the nearest other, and the cell was strained to cancel its mean stress, except along the line. They were begun undissociated, and the cell is too small for widely split partials. One dislocation takes the defect.", "method": "Plane-wave PAW DFT in our DFT code, at 0 K, with no vibrations or spin–orbit coupling. Every run has a cutoff of 330 eV (the middle of its fade, and below the program's default for many elements) and Gaussian smearing of 0.01 eV. r²SCAN relaxed the structures, at its own lattice. The values in HSE06 and a dielectric-dependent r²SCAN hybrid (23.0% exact exchange, which is 1/ε∞ in r²SCAN) are single points on those. Each supercell's energy follows our DFT code's search for lower electronic states, magnetic ones included. The reference is a perfect supercell of 576 atoms with the same length along the line. Forces are under 0.02 eV/Å, at the k-point (¼, ¼, ¼). Charged cells have Kumagai and Oba's correction, with r²SCAN's static permittivity (a mean of 9.1), and the two cells are aligned by the potential at the atoms farthest from the cores. A charge counts only where our own test finds its carriers bound to the defect, and not spread through the cell or along a core. A carrier that only a hybrid's own relaxation would trap is missed.", "search": "At the core the learned potential PET-MAD made 96 relaxations, from unlike hollows and other places and from random leaps. At each charge of the main search another learned potential relaxed 76 starts. In 56 more in all, the interstitial had changed places with a near atom. DFT relaxed 10 structures: the lowest of those, and at other charges its own lowest. The perfect crystal was searched likewise, with 6 in DFT.", "known_errors": "This kind of calculation missed its small check against measurements. In Si, r²SCAN binds neutral O 44% and neutral B 90% more strongly than measured, and neutral Au 53% more weakly, though measurements average over sites. A weaker check of sites, mostly against images of nitride alloys, passed with 9 of 10: in eight cases in GaN, AlN and diamond (four from one experiment) r²SCAN puts the solute on the observed side of the core, as its size alone would, and in GaN it picks the dislocation that gathers more Al, but not the one that gathers more Mg. Binding energies in other hosts, and the charge levels, are unchecked. In 15 repeats, a cell with 1.8 times the atoms changed r²SCAN's binding by 0.025 eV (3%) on average, and by up to 0.08 eV (20%) for a charged dopant in GaAs. In 5, a longer line changed it by 0.016 eV (1%) on average. In 29 random cases, two searches from different seeds, one twice as wide and neither with exchanges of atoms, gave main values within 0.05 eV in 25. For a vacancy and an interstitial in SiC they differed by 0.6 and 0.7 eV (19 and 66%). In 6 cases the energy at some charge differed by over 0.1 eV, so the other charges and the levels are less sure. On 67 bindings in 14 semiconductors, r²SCAN in VASP differed by 0.024 eV (2%) on average, and at most by 0.18 eV (43%), for Cu in InP. That leaves out five in which VASP ended in another spin state, and those in which it gave no value. In 58 tests of r²SCAN, PBEsol and RPBE on small cells, these settings gave forces within 0.5% of those at 600 eV with the default cores.", "charge": {"at_the_core": 1, "in_the_perfect_crystal": 1}, "binding_energy_eV": {"r²SCAN": 0.31, "HSE06": 0.31, "dielectric-dependent r²SCAN hybrid": 0.34}, "agreement": "All find attraction. They span 0.03 eV, or 9% of their mean size.", "by_charge": {"+3": {"r²SCAN at the core": "leaves holes in a band", "r²SCAN in the perfect crystal": "not calculated"}, "+1": {"r²SCAN at the core": "5 O + 1 Zn at 2.07–2.49 Å, 0.0 μB", "r²SCAN in the perfect crystal": "6 O + 6 Zn at 2.15–2.65 Å, 0.0 μB", "binding_eV": {"r²SCAN": 0.31, "HSE06": 0.31}}, "0": {"r²SCAN at the core": "leaves electrons in a band", "r²SCAN in the perfect crystal": "leaves electrons in a band"}, "−1": {"r²SCAN at the core": "leaves electrons in a band", "r²SCAN in the perfect crystal": "leaves electrons in a band"}}, "charge_levels": {"about": "Transitions between the charges that count, in eV above the perfect crystal's valence edge, so with no shallow, hydrogen-like ones. HSE06 has only the charges that r²SCAN makes stable in or near its gap, at the core or in the crystal. The core's are given only within the window in which the clean core stays neutral, as judged by the clean array's bands and by opening a bond to trap two carriers, with like trials of one.", "r²SCAN": {"crystal's_gap": 1.26, "in_the_perfect_crystal": "none found", "window": [0.01, 1.19], "at_the_core": "none found", "binding_eV_with_the_Fermi_level_at_the_window's_ends": [0.31, 0.31]}, "HSE06": {"crystal's_gap": 2.54, "in_the_perfect_crystal": "none found", "window": [0.03, 2.46], "at_the_core": "none found", "binding_eV_with_the_Fermi_level_at_the_window's_ends": [0.31, 0.31]}}, "by_place": {"about": "r²SCAN's binding at each unlike place that it relaxed, with the charge +1 there and in the perfect crystal.", "columns": ["x from the core's middle (Å)", "y", "the clean site's volume (% over the crystal's)", "nearest atoms", "binding (eV)"], "rows": [[-0.8, 1.0, -0.7, "5 O + 1 Zn at 2.07–2.49 Å", 0.31], [-2.0, -1.0, -1.5, "4 O + 1 Zn at 2.08–2.45 Å", 0.25], [-2.4, 0.2, -1.3, "5 O + 1 Zn at 2.09–2.55 Å", 0.05], [-2.8, 2.5, -0.4, "6 O + 5 Zn at 2.15–2.67 Å", 0.05], [-2.8, -2.6, -0.2, "6 O + 3 Zn at 2.10–2.52 Å", 0.03]]}, "structures_in_r²SCAN": {"about": "Of the main states. Atoms are given in Å from the guest, with z along the line, and at the core y normal to (0001). The crystal's nearest neighbours are 1.97 Å apart. An interstitial's clean site is the six nearest atoms of the clean cell. A Löwdin charge depends on its basis, and suits only a comparison of the two places.", "clean_core": {"period_ang": 3.24, "in_6.47_ang_of_line": {"rings_of_3_4_5_or_7_atoms": {}, "atoms_without_their_four_usual_neighbours": {}}, "shortest_and_longest_bonds_ang": {"Zn–O": [1.96, 2.06]}, "least_and_greatest_bond_angle_deg": [88, 132]}, "at_the_core": {"ang_from_the_core's_middle": 1.3, "clean_site's_Voronoi_volume_percent_over_the_crystal's": -0.7, "electron's_potential_energy_at_the_clean_site_over_the_far_atoms'_eV": 0.04, "nearest_atoms": "5 O + 1 Zn at 2.07–2.49 Å", "host_atoms_that_moved_over_0.3_bonds": 2, "Lowdin_charge_e": 0.67, "moment_added_to_the_cell_muB": 0.0, "charge_correction_eV": 0.1, "atoms": ["Na 0.00 0.00 0.00", "O -1.43 -0.10 1.50", "O 1.60 0.04 1.66", "O 1.77 0.09 -1.61", "O -0.11 -2.40 0.21", "Zn 0.39 1.39 -2.01", "O -1.06 0.07 -2.26", "Zn -1.10 -1.90 -1.55", "Zn 1.71 -1.95 1.05", "Zn 2.71 0.71 0.12", "Zn -0.23 0.66 2.76", "O -0.09 2.83 -0.87", "Zn -1.18 -1.97 1.90", "Zn 1.72 -1.90 -2.27", "Zn -3.12 0.71 1.32", "Zn -1.10 3.23 0.82"]}, "in_the_perfect_crystal": {"nearest_atoms": "6 O + 6 Zn at 2.15–2.65 Å", "host_atoms_that_moved_over_0.3_bonds": 0, "Lowdin_charge_e": 0.68, "moment_added_to_the_cell_muB": 0.0, "charge_correction_eV": 0.1, "atoms": ["Na 0.00 0.00 0.00", "O 1.87 1.06 0.00", "O -0.94 1.06 -1.62", "O -0.94 1.06 1.62", "O 0.90 -1.46 -1.57", "O 0.90 -1.46 1.57", "O -1.82 -1.46 0.00", "Zn -1.07 -1.02 -1.83", "Zn -1.07 -1.02 1.83", "Zn 2.13 -1.02 0.00", "Zn 0.97 1.79 -1.69", "Zn 0.97 1.79 1.69", "Zn -1.95 1.79 0.00"]}}, "run_times": ["r²SCAN relaxation of the host alone in the dipole's cell, with a search for lower electronic states, in our DFT code (576 atoms): 30 s on one H100.", "a search of a defect's sites and shapes, with the learned potential PET-MAD, 2 runs (576 atoms): 817 to 1,019 s each on 16 vCPUs (AMD EPYC).", "r²SCAN relaxation of the defect in the dipole's cell, with a search for lower electronic states, in our DFT code, 10 runs (577 atoms): 30 to 51 s each on one H100.", "relaxations with a learned potential, and not DFT, 10 runs (577 atoms): 7 to 26 s each on one shared H100.", "r²SCAN relaxation of the host after the guest has left, in the dipole's cell, with a search for lower electronic states, in our DFT code (576 atoms): 41 s on one H100.", "HSE06 single point of the defect in the dipole's cell, with a search for lower electronic states, in our DFT code, 2 runs (577 atoms): 64 to 69 s each on one H100.", "HSE06 single point of the host alone in the dipole's cell, with a search for lower electronic states, in our DFT code (576 atoms): 65 s on one H100.", "r²SCAN relaxation of carriers that the clean core traps, in the dipole's cell, with a search for lower electronic states, in our DFT code, 4 runs (576 atoms): 35 to 72 s each on one H100.", "dielectric-dependent r²SCAN hybrid single point of the defect in the dipole's cell, with a search for lower electronic states, in our DFT code (577 atoms): 81 s on one H100.", "dielectric-dependent r²SCAN hybrid single point of the host alone in the dipole's cell, with a search for lower electronic states, in our DFT code (576 atoms): 84 s on one H100.", "r²SCAN relaxation of the host alone in the perfect supercell, with a search for lower electronic states, in our DFT code (576 atoms): 26 s on one H100.", "r²SCAN relaxation of the defect in the perfect supercell, with a search for lower electronic states, in our DFT code, 6 runs (577 atoms): 33 to 36 s each on one H100.", "HSE06 single point of the defect in the perfect supercell, with a search for lower electronic states, in our DFT code (577 atoms): 64 s on one H100.", "HSE06 single point of the host alone in the perfect supercell, with a search for lower electronic states, in our DFT code (576 atoms): 68 s on one H100.", "dielectric-dependent r²SCAN hybrid single point of the defect in the perfect supercell, with a search for lower electronic states, in our DFT code (577 atoms): 92 s on one H100.", "dielectric-dependent r²SCAN hybrid single point of the host alone in the perfect supercell, with a search for lower electronic states, in our DFT code (576 atoms): 78 s on one H100."]}